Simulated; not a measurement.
{"formula": "Tl2PbZrS4", "space_group": "C2/c", "property": "lattice thermal conductivity", "of": {"temperature_K": 300}, "method": {"name": "the phonons' Boltzmann equation with three-phonon, four-phonon and isotope scattering, and wave-like tunnelling between branches, on forces from r²SCAN+rVV10", "program": "The DFT code, phono3py 4.13 and FourPhonon 1.3, with our own scripts for the force constants", "known_error": "In our test of r²SCAN near 300 K on 7 crystals with such strongly damped phonons, it was typically a factor of 1.4 from the measured value, and mostly too low."}, "notes": ["The conductivity is a mean over directions, for the perfect lattice as it is at 0 K, whether or not that survives to this temperature.", "The force constants were fitted to the forces in 86 randomly displaced supercells, with Born charges found by perturbation theory with r²SCAN.", "The strongest bonds set the cubic forces' share, which says little of a loosely held atom.", "The carriers' medians are weighted by the heat that each mode carries, and that of the free path needn't be the product of the other two. These medians follow whichever modes still carry the heat, so more scattering can raise them.", "Branches are counted from the lowest at each wavevector.", "The phonons' mesh has 378 wavevectors, and a listed mode's share of the heat is that of all its equivalent wavevectors together. The modes nearest Γ also stand for the longer waves that the mesh misses, so their shares, and those of the lowest frequencies, depend on the mesh. The four-phonon rates are sampled at random, so the lifetime and share of a mode that is scattered mostly that way can be far off.", "Tunnelling between branches is in the conductivity, and is left out of the shares of the heat and of the medians.", "Wavevectors q are in the reciprocal axes of the conventional cell.", "The vibrations are calculated without spin–orbit coupling, which can shift them with such heavy atoms.", "The remaining notes are on the crystal's structure and ground state.", "Without spin–orbit coupling, the gap in r²SCAN+rVV10 of a compound of Pb, Bi or Po can be far wider than the real one, as it is in PbTe and Bi₂Te₃.", "With spin–orbit coupling a gap in r²SCAN+rVV10 is usually too narrow, so it needn't be nearer the real one than the gap without."], "caution": "Some of these results are doubtful; see the notes after them.", "structure": {"cell": {"a": 15.431, "b": 8.226, "c": 6.776, "beta": 109.09}, "sites": [["Tl", "8f", 0.2492, 0.1257, 0.2324], ["Pb", "4e", 0, 0.8767, 0.25], ["Zr", "4e", 0, 0.3778, 0.25], ["S", "8f", 0.0971, 0.396, 0.0024], ["S", "8f", 0.107, 0.1606, 0.4651]], "relaxed_in": "r²SCAN+rVV10", "starting_structure": "a measured one from the Crystallography Open Database"}, "values": {"conductivity_W_per_m_K": 0.93, "conductivity_by_axis_W_per_m_K": {"a": 0.83, "b": 1.0, "c": 0.99}, "principal_conductivities_W_per_m_K": [0.81, 0.99, 1.0], "isotopically_pure_conductivity_W_per_m_K": 0.93, "conductivity_in_100_nm_grains_W_per_m_K": 0.75, "conductivity_by_axis_within_one_100_nm_grain_W_per_m_K": {"a": 0.64, "b": 0.84, "c": 0.8}, "frequency_below_which_heat_is_carried_in_100_nm_grains_cm-1": {"50%": 28, "90%": 152}, "percent_of_heat_by_the_lowest_three_branches_in_100_nm_grains": 69, "lattice_thermal_diffusivity_mm2_per_s": 0.6, "isochoric_heat_capacity_MJ_per_m3_K": 1.55, "heat_carriers": {"median_free_path_nm": 24, "median_speed_km_per_s": 1.5, "median_lifetime_ps": 14, "percent_of_heat_capacity_that_carries_half_the_heat": 0.63}, "frequency_below_which_heat_is_carried_cm-1": {"50%": 24, "90%": 101}, "percent_of_heat_by_frequency_cm-1": {"0 to 20": 31, "20 to 40": 48, "40 to 60": 6, "60 to 80": 4, "80 to 100": 2, "100 to 120": 2, "120 to 140": 0, "140 to 160": 1, "160 to 180": 1, "180 to 200": 1, "over 200": 5}, "percent_of_heat_by_branch": {"1": 29, "2": 24, "3": 22, "4": 1, "5": 0, "6": 0, "7 to 48": 22}, "modes_that_carry_the_most_heat": [{"branch": 3, "at": "q = (0, 0, 1/9)", "equivalent_wavevectors": 2, "frequency_cm-1": 18, "speed_km_per_s": 3.0, "lifetime_ps": 51, "percent_of_heat": 5.3}, {"branch": 3, "at": "q = (1/3, 0, 0)", "equivalent_wavevectors": 2, "frequency_cm-1": 24, "speed_km_per_s": 2.9, "lifetime_ps": 32, "percent_of_heat": 4.2}, {"branch": 3, "at": "q = (0, 1/7, 0)", "equivalent_wavevectors": 2, "frequency_cm-1": 20, "speed_km_per_s": 3.2, "lifetime_ps": 29, "percent_of_heat": 3.5}, {"branch": 2, "at": "q = (1/3, 0, −1/9)", "equivalent_wavevectors": 2, "frequency_cm-1": 14, "speed_km_per_s": 1.8, "lifetime_ps": 54, "percent_of_heat": 2.7}, {"branch": 2, "at": "q = (0, 1/7, 1/9)", "equivalent_wavevectors": 4, "frequency_cm-1": 16, "speed_km_per_s": 2.1, "lifetime_ps": 22, "percent_of_heat": 2.2}, {"branch": 1, "at": "q = (0, 1/7, 1/9)", "equivalent_wavevectors": 4, "frequency_cm-1": 12, "speed_km_per_s": 1.5, "lifetime_ps": 44, "percent_of_heat": 2.1}, {"branch": 3, "at": "q = (0, 1/7, 1/9)", "equivalent_wavevectors": 4, "frequency_cm-1": 28, "speed_km_per_s": 2.7, "lifetime_ps": 13, "percent_of_heat": 2.0}, {"branch": 1, "at": "q = (1/3, 1/7, −1/9)", "equivalent_wavevectors": 4, "frequency_cm-1": 18, "speed_km_per_s": 1.8, "lifetime_ps": 26, "percent_of_heat": 1.9}], "heat_capacity_weighted_anharmonic_linewidth_percent_of_frequency": 5.3, "cubic_forces_at_classical_thermal_displacements_percent_of_harmonic": 21, "four_phonon_percent_of_heat_carrying_phonons_scattering": 18, "tunnelling_percent_of_conductivity": 22}, "ground_state": {"method": "r²SCAN+rVV10", "program": "dft", "energy_above_hull_meV_per_atom": 0, "magnetic_order": "none"}, "notes_on_the_results": {"notes": ["The direction of the lowest principal value lies 3° from the normal to b and c.", "The conductivity would be 20% higher without four-phonon scattering, and unchanged in the relaxation-time approximation.", "Our own correction for the longest sound waves, which phono3py's mesh samples poorly, gives 13% of the conductivity.", "The grains' walls are taken to scatter every phonon. The conductivity in grains includes 0.20 W/(m K) of tunnelling, which was calculated again with the walls' scattering added to the modes' widths. The values by axis within one grain include tunnelling.", "Tunnelling isn't calculated again for the mean values without four-phonon scattering and with one isotope of each element, but is held at 0.20 W/(m K).", "By the fitted force constants, the lowest optical mode at Γ is 35 cm⁻¹, with 77% of its kinetic energy on Tl and 19% on Pb; and the lowest mode of the waves that double the cell, at q = (1, 0, 1/2), is 26 cm⁻¹, with 60% of its kinetic energy on Tl and 26% on Pb. Under 40 cm⁻¹ the fit can be off by tens of cm⁻¹, and can hide a weak instability. A mode can be low because its atoms are heavy, so these shares needn't show which atom is held most loosely.", "At 300 K its phonons are strongly damped. Heat then also shifts their frequencies, which is left out, and can change the value by a third or more.", "A separate calculation of its harmonic spectrum, by frozen waves, found no imaginary mode at its own wavevectors."]}, "run_times": {"this_property": ["Drawing of randomly displaced supercells: 2 s on 4 vCPUs (AMD EPYC).", "r²SCAN+rVV10 single point, 90 runs: from 8 s (48 atoms, 4 k-points) to 32 s (80 atoms, 9 k-points) on 16 vCPUs (AMD EPYC), summing to 26 min.", "r²SCAN DFPT permittivity and Born charges with their ground state (16 atoms, 48 k-points, further k-points of its own for the field's response): 53 s on 16 vCPUs (AMD EPYC).", "phono3py and FourPhonon, phonon Boltzmann transport with three-phonon scattering and randomly sampled four-phonon processes, after a fit of force constants to given forces (16 atoms, 378 three-phonon q-points): 3.7 min on 16 vCPUs (AMD EPYC).", "Together these used 8.1 vCPU-hours."]}}